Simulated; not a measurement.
{"formula": "RbNp(SO4)2", "space_group": "P2_1/c", "property": "magnetic ground state among collinear orders", "method": {"name": "r²SCAN", "program": "dft", "known_error": "On compounds of Ce, Yb and the actinides in our tests, it told rightly whether a magnet has a net moment or is an antiferromagnet in 29 of 41, and gave moments to 30 of 43 that have no magnetic order."}, "notes": ["The moments are spins alone, and a site's is that within a sphere whose radius is about 0.4 of its atom's shortest bond.", "The values with spin–orbit coupling rest on a further run, with no atom moved and the spins started along c. All the others leave it out. A small change in an actinide's spin doesn't show that the coupling matters little.", "A partly filled 5f shell has several states in r²SCAN, and a calculation can end in one that is up to 0.1 eV per atom above the lowest, with another gap and another ranking of the magnetic orders.", "The moments on neptunium are the spins alone, without the orbital moment, which opposes the spin and is usually as large or larger. The real moments on neptunium, and their order, may be quite different, or they may vanish.", "This is the lowest state found from 13 collinear starts.", "r²SCAN puts the filled 5f levels of neptunium too high and the empty ones too low, so the real gap may be much wider than r²SCAN's, as it was by 1.5 to 2 eV in our tests of three dioxides.", "With spin–orbit coupling a gap in r²SCAN is usually too narrow, so it needn't be nearer the real one than the gap without."], "caution": "Some of these results are doubtful; see the notes after them.", "structure": {"cell": {"a": 9.223, "b": 5.392, "c": 15.275, "beta": 114.23}, "sites": [["Rb", "4e", 0.235, 0.2357, 0.3785], ["Np", "4e", 0.2704, 0.6868, 0.1347], ["S", "4e", 0.0336, 0.2401, 0.1011], ["S", "4e", 0.4939, 0.2264, 0.1423], ["O", "4e", 0.0683, 0.0605, 0.674], ["O", "4e", 0.0881, 0.502, 0.6492], ["O", "4e", 0.1227, 0.1945, 0.5424], ["O", "4e", 0.1387, 0.7244, 0.4595], ["O", "4e", 0.3307, 0.71, 0.3092], ["O", "4e", 0.4275, 0.5018, 0.5876], ["O", "4e", 0.433, 0.2376, 0.7189], ["O", "4e", 0.4465, 0.0538, 0.5789]], "relaxed_in": "r²SCAN", "starting_structure": "a measured one from the Crystallography Open Database"}, "values": {"magnetic_order": "ferromagnetic", "kind_of_order_is_decided_in_this_method": false, "net_moment_μB_per_formula_unit": 4.0, "magnetisation_T": 0.27, "site_moments_μB": {"Np": 3.55}, "with_spin_orbit": {"sizes_of_spin_moments_μB": {"Np": 3.43}, "net_spin_moment_μB_per_formula_unit": 3.89}, "without_it_on_the_same_k_points": {"sizes_of_spin_moments_μB": {"Np": 3.55}, "net_spin_moment_μB_per_formula_unit": 4.0}}, "ground_state": {"method": "r²SCAN", "program": "dft", "energy_above_hull_meV_per_atom": 0}, "notes_on_the_results": {"notes": ["The lowest orders that were compared lie within 1 meV per magnetic atom of each other, so in this method the crystal would order only below about 10 K, if at all, unless other pairs of spins couple more strongly.", "The magnetic order is undecided, since the lowest states are too close to rank with confidence. One of them has opposed spins and no net moment, and the values are for another.", "The ground state's band edges weren't searched for again with spin–orbit coupling, so its gap with that may be too wide."]}}